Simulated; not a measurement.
{"formula": "YCl2", "space_group": "R3m", "property": "band gap and magnetic moments under pressure", "method": {"name": "r²SCAN+rVV10, from cells of slightly less and more volume with the shape and atoms relaxed, at 0 K", "program": "dft", "known_error": "In our tests of r²SCAN on nine mostly stiff crystals without moments, the gap's dE/d ln V was on average 1.0 eV from the measured one and its dE/dP 7 meV per GPa, though a soft crystal's error per GPa can be many times that, and those tests say nothing of a magnet's slopes."}, "notes": ["Its molecules, chains or layers are only weakly bound to one another, so the modulus, and any slope per GPa, is rough.", "The remaining notes are on the crystal's structure and ground state.", "Without a U, the gap in r²SCAN+rVV10 of a compound with moments on an open d shell can be several times too narrow.", "r²SCAN+rVV10 can choose the wrong magnetic order, or give one to a crystal that really has none."], "caution": "Some of these results are doubtful; see the notes after them.", "values": {"gap_slope_with_pressure_meV_per_GPa": -49.3, "gap_slope_with_log_volume_eV": 1.12, "least_direct_gap_slope_with_log_volume_eV": 0.26, "log_moment_slope_with_log_volume": -0.01, "hydrostatic_bulk_modulus_GPa": 22.8}, "structure": {"cell": {"a": 3.696, "c": 19.322}, "sites": [["Y", "3a", 0, 0, 0], ["Cl", "3a", 0, 0, 0.2441], ["Cl", "3a", 0, 0, 0.4225]], "relaxed_in": "r²SCAN+rVV10", "starting_structure": "a calculated one from the Alexandria database"}, "ground_state": {"method": "r²SCAN+rVV10", "program": "dft", "energy_above_hull_meV_per_atom": 33, "band_gap_eV": 0.36, "magnetic_order": "ferromagnetic", "kind_of_order_is_decided_in_this_method": false}, "notes_on_the_results": {"notes": ["With 1% less and more volume (steps of 0.01 in ln V), and the shape and atoms relaxed, in the same magnetic order, the pressure changes by +0.24 and −0.21 GPa, which is a bulk modulus of 22.8 GPa. Each 1% of volume changes a by 0.15% and c by 0.71%.", "The r²SCAN+rVV10 gap changes by −12 meV when squeezed and by +11 meV when stretched, so dE/d ln V is 1.12 eV and dE/dP is −49.3 meV per GPa.", "The least direct gap changes by −3 meV when squeezed and by +2 meV when stretched, so its dE/d ln V is 0.26 eV and its dE/dP is −11.6 meV per GPa.", "The integral of the spin density's size, which is 0.34 μB per atom, changes by +0.01% when squeezed and by 0.00% when stretched, so d ln m/d ln V is −0.01. The net moment doesn't change.", "A slope of under 1 eV in the volume is within the method's error, so even its sign is unsure.", "The remaining notes are on the crystal's structure and ground state.", "The magnetic order is undecided, since the lowest states are too close to rank with confidence.", "The gap depends on the order: in r²SCAN+rVV10 and on the same k-points, another state, with opposed spins and no net moment, has a gap that is 0.31 eV wider."]}, "run_times": {"this_property": ["r²SCAN+rVV10 relaxation in a fixed cell, 5 runs (3 atoms, 500 k-points, spin-polarised): from 10 s (1 step) to 17 s (3 steps) on 4 vCPUs (Intel Xeon), summing to 65 s.", "r²SCAN+rVV10 single point with band energies, 3 runs (3 atoms, 500 k-points, bands at 36 k-points, spin-polarised): 12 s each on 4 vCPUs (Intel Xeon), summing to 36 s.", "Together these used 6.7 vCPU-minutes."]}}